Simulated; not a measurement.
{"formula": "TiAu", "space_group": "P4/nmm", "property": "relaxed structure and ground state", "method": {"name": "LDA", "program": "dft", "in_general": "The crystal is relaxed with density functional theory in a plane-wave PAW code, using LDA, the local density approximation, with spin. DFT starts from a learned potential's guess (PET-MAD or PET-OMat) where that lies near the starting structure, and from the starting structure too where the guess goes far. A few collinear magnetic orders are tried wherever a moment survives, and the relaxation keeps the starting symmetry unless such an order lowers it. All this is at 0 K, for perfectly ordered crystals, without zero-point energy, spin–orbit coupling, a Hubbard U or long-range dispersion forces.", "caveats": ["Its PAW files were made for PBE, and in tests two programs' LDA formation energies typically differed by 0.01 eV per atom, and by 0.02 in oxides."]}, "structure": {"origin_choice": 2, "cell": {"a": 3.28, "c": 5.942}, "sites": [["Ti", "2c", 0.25, 0.25, 0.1354], ["Au", "2c", 0.25, 0.25, 0.6393]], "relaxed_in": "LDA", "starting_structure": "a calculated one from the Materials Project", "before_relaxation": {"space_group": "P4/nmm", "origin_choice": 2, "cell": {"a": 3.322, "c": 6.103}, "sites": [["Ti", "2c", 0.25, 0.25, 0.1355], ["Au", "2c", 0.25, 0.25, 0.6397]]}}, "values": {"volume_Å3_per_atom": 15.98, "density_g_per_cm3": 12.72, "formation_energy_eV_per_atom": -0.484, "band_gap_eV": 0.0, "magnetic_order": "none"}, "notes_on_the_results": {"notes": ["Relaxed TiAu: space group P4/nmm, 4 atoms in the primitive cell, 15.98 Å³ per atom, 12.72 g/cm³", "Neighbours: Ti has 6 Au (4 at 2.68, 1 at 2.95 and 1 at 2.99 Å) and 8 Ti (4 at 2.82 and 4 at 3.28 Å). Au has 6 Ti (4 at 2.68, 1 at 2.95 and 1 at 2.99 Å) and 4 Au at 2.85 Å.", "Formation energy: −0.484 eV per atom, from ω-Ti (space group P6/mmm; LDA puts this form 24 meV per atom lower than hcp Ti) and fcc Au (space group Fm-3m).", "Magnetism: no moments. No lower state came from starting with parallel spins.", "Band gap (LDA): none, so it is a metal. The density of states at the Fermi level, averaged over about 0.1 eV, is 0.50 per eV per atom."]}, "run_times": {"this_calculation": ["LDA single point, 4 runs (4 atoms): from 4 s (128 k-points, spin-polarised) to 11 s (486 k-points, spin-polarised, light settings) on 4 vCPUs, summing to 28 s.", "LDA relaxation, 2 runs (4 atoms, 6 steps): 19 s (576 k-points) and 30 s (3,136 k-points) on 4 vCPUs.", "LDA single point with band energies (4 atoms, 720 k-points, bands at 306 k-points): 17 s on 4 vCPUs (Intel Xeon).", "Together these used 6.3 vCPU-minutes."]}}